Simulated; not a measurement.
{"formula": "Ba2LaSbO6", "space_group": "C2/m", "property": "electronic permittivity and Born charges", "method": {"name": "HSE06 perturbation theory, with the ions held, on the structure from r²SCAN", "program": "dft", "known_error": "In our tests of HSE06 on 19 crystals without moments, the electronic permittivity was typically 2% from the measured one, and at worst 35% too low."}, "notes": ["The indices and the reflectance, at normal incidence, hold well below the gap and above the vibrations, and the polarisability is by Clausius and Mossotti's relation. A single permittivity is a mean over directions, and the single index and the reflectance follow from the mean electronic permittivity. The principal indices are listed lowest first, and the birefringence is their spread.", "Tensors have x along a and y in the plane of a and b, and a Born tensor is that of the atom at its site's listed position, with a row for each direction of the field. An element's sites are numbered in the structure's order.", "The structure's stability wasn't tested in HSE06.", "The values leave out spin–orbit coupling.", "The remaining notes are on the crystal's structure and ground state.", "The gap in r²SCAN is typically 20 to 30% too narrow, by our tests."], "structure": {"cell": {"a": 10.554, "b": 6.095, "c": 6.152, "beta": 125.24}, "sites": [["Ba", "4i", 0.2481, 0, 0.7441], ["La", "2a", 0, 0, 0], ["Sb", "2d", 0, 0.5, 0.5], ["O", "4i", 0.2721, 0, 0.2139], ["O", "8j", 0.0312, 0.2689, 0.3045]], "relaxed_in": "r²SCAN", "starting_structure": "a calculated one from the Materials Project"}, "values": {"electronic_permittivity": 3.84, "refractive_index": 1.96, "principal_refractive_indices": [1.952, 1.955, 1.969], "birefringence": 0.017, "reflectance_below_the_gap": 0.105, "electronic_polarisability_Å3_per_formula_unit": 18.8, "electronic_permittivity_tensor": [[3.83, 0, -0.03], [0, 3.82, 0], [-0.03, 0, 3.86]], "born_charges_e": [{"site": "Ba", "mean": 2.69, "tensor": [[2.66, 0, -0.08], [0, 2.68, 0], [-0.07, 0, 2.74]]}, {"site": "La", "mean": 4.36, "tensor": [[4.33, 0, -0.19], [0, 4.27, 0], [0.14, 0, 4.49]]}, {"site": "Sb", "mean": 5.05, "tensor": [[5.08, 0, 0.14], [0, 5.07, 0], [-0.11, 0, 5.0]]}, {"site": "O1", "mean": -2.46, "tensor": [[-2.92, 0, -0.66], [0, -1.9, 0], [-0.7, 0, -2.57]]}, {"site": "O2", "mean": -2.47, "tensor": [[-2.22, 0.46, 0.38], [0.43, -2.72, -0.62], [0.38, -0.58, -2.46]]}]}, "ground_state": {"method": "r²SCAN", "program": "dft", "energy_above_hull_meV_per_atom": 0, "magnetic_order": "none"}, "notes_on_the_results": {"notes": ["The remaining notes are on the crystal's structure and ground state.", "The crystal's relaxation began in space group P2_1/c with 20 atoms in the primitive cell, and ended within 0.03 Å of the higher symmetry of space group C2/m."]}, "run_times": {"this_property": ["HSE06 single point (10 atoms, 16 k-points): 6 s on 16 vCPUs (AMD EPYC).", "HSE06 DFPT permittivity and Born charges with their ground state (10 atoms, 16 k-points, further k-points of its own for the field's response): 22 s on 16 vCPUs (AMD EPYC).", "Together these used 7.5 vCPU-minutes."]}}